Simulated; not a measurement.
{"formula": "RbMoO3(IO3)", "space_group": "Pna2_1", "property": "point defect", "of": {"defect": "Cl on O's site", "site": ["O", "4a", 0.0717, 0.1556, 0.5623]}, "method": {"name": "HSE06 supercell at one k-point, with the atoms held where r²SCAN left them after a search in PBEsol, and corrected for its size", "program": "VASP 6.6.1, with our DFT code for the band gap and the permittivities, and pydefect 0.10.1 for the correction"}, "notes": ["VASP then ran HSE06 on four of the defect's structures and on the perfect cell, with the atoms held. Those are the states that were stable in r²SCAN or might become so, and the hybrid hasn't tested any other charge. The valence-band top is the perfect cell's highest level, moved by r²SCAN's step from its k-point to the true top, and the gap of 3.8 eV is HSE06's by our DFT code. These values leave out spin–orbit coupling, which hardly changes the ground state's gap.", "Only the nearest neighbours are listed, so longer bonds may be left out.", "In such a compound of Mo, HSE06's gap may be too wide as well as too narrow, and the levels' depths err with it.", "The remaining notes are on the crystal's structure and ground state.", "The gap in r²SCAN is typically 20 to 30% too narrow, by our tests."], "caution": "Some of these results are doubtful; see the notes after them.", "structure": {"cell": {"a": 7.744, "b": 10.315, "c": 7.38}, "sites": [["Rb", "4a", 0.0198, 0.1193, 0], ["Mo", "4a", 0.0073, 0.4697, 0.2326], ["I", "4a", 0.2219, 0.7407, 0.0678], ["O", "4a", 0.0611, 0.5183, 0.9744], ["O", "4a", 0.0717, 0.1556, 0.5623], ["O", "4a", 0.1319, 0.6516, 0.6687], ["O", "4a", 0.1359, 0.6596, 0.2705], ["O", "4a", 0.2016, 0.3916, 0.2653], ["O", "4a", 0.2193, 0.39, 0.684]], "relaxed_in": "r²SCAN", "starting_structure": "a measured one from the Crystallography Open Database"}, "values": {"host_band_gap_eV": 3.76, "stable_charges": null, "transition_levels": [{"charges": "+1/-1", "above_valence_band_eV": null, "below_conduction_band_eV": null}]}, "ground_state": {"method": "r²SCAN", "program": "our DFT code", "energy_above_hull_meV_per_atom": 0, "magnetic_order": "none"}, "notes_on_the_results": {"notes": ["Charges from +1 to −1 were calculated, in a supercell of 72 atoms whose images lie 10.7 Å apart. There, at one mean-value k-point, away from Γ, VASP relaxed 13 defect structures with PBEsol, and then, with r²SCAN, the best at each charge that the defect held. A relaxation stops, often at its first step in the second functional, once it is predicted to gain under 4 meV more in the first or 8 meV in the second, and that gain is counted. One that runs out of steps may have up to 50 meV left. The size correction (after Kumagai and Oba) uses a static permittivity of 9 to 22 by axis. Of three sites it is on the one that is lowest at a charge of +1, by 0.14 and 0.93 eV in PBEsol. Its other charges were started only there, and on another site its levels may differ. Of the six sites that O has, only three were calculated.", "The study in r²SCAN has these doubts. At a charge of −1, but for the move of the conduction-band bottom to HSE06's, electrons are bound hardly more deeply than in the perfect crystal, if at all, and may lie on the host. So that charge isn't counted. Whether a charge more negative than +1 is stable isn't known, since that turns on an energy that this method can't give. The hybrid ran only on its structures, so a level beside a charge of −1 isn't settled here either.", "As the Fermi level rises through the gap, the defect's charge seems to go from +1 to −1. (+1/−1) isn't settled, and came out 2.88 eV above the valence-band top and 0.88 eV below the conduction-band bottom. It takes more than one electron at once (negative U), and there the charge 0 lies 0.29 eV higher.", "Counting from the valence-band top, the study from r²SCAN's energies, in the same gap, has (+1/−1) at 2.82 eV. Not all of that study's levels are settled.", "At a charge of +1, it has 2 I at 2.62 to 2.82 Å, 3 Rb at 3.10 to 3.67 Å and 3 O at 3.13 to 3.19 Å, where O had 2 I at 1.82 to 2.51 Å, 3 O at 2.74 to 3.24 Å and 2 Rb at 2.96 to 3.28 Å, and lies 0.5 Å off the site. At a charge of −1, it has 2 I at 2.81 to 3.08 Å, 2 Rb at 2.97 to 3.06 Å and 5 O at 3.14 to 3.40 Å, where O had 2 I at 1.82 to 2.51 Å, 2 O at 2.91 to 3.24 Å and 1 Rb at 2.96 Å, and lies 1.6 Å off the site, and one Rb atom has moved 0.8 Å away from the defect's site."], "on_the_method": {"known_error": "Twenty donors' levels were 0.13 eV from measured ones on average, but the eight deeper than 0.1 eV were 0.3 off and the worst 1.2."}}, "run_times": {"this_property": ["Our DFT code, r²SCAN single point (36 atoms, 3×3×3 k-mesh): 49 s on 4 vCPUs (Intel Xeon).", "Our DFT code, HSE06 single point with band energies (36 atoms, 3×3×3 k-mesh, bands at 2 k-points): 3.5 min on 32 vCPUs (Intel Xeon).", "Our DFT code, r²SCAN single point with band energies (36 atoms, 32 k-points, bands at 4 k-points): 21 s on 16 vCPUs (Intel Xeon).", "Our DFT code, r²SCAN DFPT Γ-point phonons, permittivity and Born charges with their ground state (36 atoms, 36 k-points, further k-points of its own for the field's response): 7.3 min on 16 vCPUs (Intel Xeon).", "pydefect, finite-size charge corrections, 21 runs: 2 to 3 s each on 4 vCPUs, summing to 44 s.", "Its runs, timed or not, include those on the perfect crystal, and the semilocal search for the defect's structures."]}}